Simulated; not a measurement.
{"material": "amorphous SiO₂/largely crystalline HfO₂ with an oxide layer of 50% Ca and 50% Sm", "family": "dipole layers between amorphous silica and largely crystalline hafnia", "design": {"dopant": "Sm", "codopant": "Ca", "share": 50}, "added_cations_1e14_per_cm2": {"Ca": 3.63, "Sm": 3.63}, "method": "Learned potentials made this structure. NEP89 quenched the two films, and PET-MAD relaxed them, and then, with every mass set to 25 u, melted the middle of the stack at 5000 K, held it at 3200 K for 4.5 ps, cooled it to 1400 K in 9 ps and then to 100 K, and relaxed it. r²SCAN in our DFT code at 500 eV (PAW, Γ point, dipole correction) then relaxed it for up to 12 steps, towards 0.12 eV/Å. Atoms tagged 0 stayed where the potentials put them, and those tagged 2 moved as one body. The undoped stacks' and crystalline oxides' values were calculated beforehand in our DFT code, with the same PAW files. A threshold shift is the vacuum step of a blank, which is the same stack with a layer of HfO₂, less this stack's. The learned potential is poor for open 4f shells, so it melted Y in place of Sm, and only the DFT relaxation tells the two apart. There Sm is trivalent, with its 4f electrons held in the core, so their levels are left out of the gap.", "check_against_measurements": "This method missed its check: for six elements, differences between mean shifts were 0.32 V off, where 0.25 was allowed and predicting no change gives 0.44. That supports a large change's direction, and not its size. The other quantities are unchecked. No measured shift was compared for Ca. No measured shift was compared for Sm.", "limits": "There is no silicon channel, gate metal or fixed charge, and the layer was put at the interface by hand. The potentials have no explicit long-range electrostatics. PET-MAD's energies favour large dipoles more than r²SCAN's do, so it probably exaggerates differences between layers. The slab's free faces can set its gap. The melt's height is fixed by an assumed volume for each oxide, which the added thickness mostly repeats.", "note": "This is one small glass. Its step scatters from glass to glass by 0.6 to 1.2 V, depending on the layer, so only the mean of many is a prediction. A state's shares are as our DFT code divides it among the atoms, and another division would give other shares.", "caution": "Some of these results are doubtful; see the notes after them.", "zero_of_the_shifts": "The blank only adds HfO₂ to HfO₂, which should shift nothing, yet its vacuum step lies 0.26 ± 0.05 V from that of the stack with no layer, for an unknown cause. So the zero of these shifts is unsure by about that much, and those from the blank were mostly more negative than the measured ones.", "threshold_shift_of_all_cells_V": {"mean": -0.645, "standard_error": 0.078, "cells": 128, "mean_from_the_stack_with_no_layer": -0.38}, "r2SCAN": {"vacuum_step_hafnia_less_silica_eV": -1.149, "slab_gap_eV": 3.963, "highest_filled_state_shares": {"O": 0.93, "Si": 0.0, "Hf": 0.01, "Sm": 0.03, "Ca": 0.03}, "lowest_empty_state_shares": {"O": 0.4, "Si": 0.0, "Hf": 0.6, "Sm": 0.0, "Ca": 0.0}, "threshold_shift_V": -0.491, "largest_force_left_eV_per_angstrom": 0.173, "dopants": {"Ca": {"effective_coordination_number": 3.63, "oxygen_bond_angstrom": 2.263, "share_of_its_oxygens_on_Si": 0.67, "share_of_its_oxygens_on_Hf": 0.17}, "Sm": {"effective_coordination_number": 4.62, "oxygen_bond_angstrom": 2.318, "share_of_its_oxygens_on_Si": 0.25, "share_of_its_oxygens_on_Hf": 0.62}}, "Si_O_Si_bridges": 44, "oxygens_on_one_Si": 8, "O_O_bonds": 0}, "HSE06_on_that_structure": {"vacuum_step_hafnia_less_silica_eV": -1.298, "slab_gap_eV": 4.902}, "structure_from_the_learned_potentials": {"cell_angstrom": [10.5, 10.5, 29.0], "elements": "O O Si O Si O Si O O O O Si O Si O O Si O O O O O O Si O O O O Si O O O Si Si Si O O Si O O Si O Si O O Si Si O O Si O Si Si O Si Si O O O O O O O O O O O Si O O Si Si O O Hf Hf O O O Hf Hf O O O O Hf Hf O Hf O Hf Hf O O O O O O O Hf Hf O O O O O O O O O Hf Hf O O O Hf Hf O O Hf O Hf O O O O Hf O Hf Hf O Hf Hf O O O O O Hf O Hf O O O O O O O Sm Ca Ca O Sm O O O Ca Ca O O Sm Sm", "tags": "000011001110110101010000001100001000010110110011101011110100011001001010111221221112122122212111212211112111122112121222212221112221122212121221111111111111111111", "positions_angstrom": [[2.664, 7.051, 7.511], [5.564, 3.476, 7.982], [6.219, 0.589, 7.012], [2.446, 10.055, 8.922], [6.869, 3.542, 11.707], [5.709, 0.861, 10.326], [6.163, 3.412, 6.482], [1.375, 8.033, 5.478], [9.056, 9.453, 12.456], [7.026, 6.79, 10.163], [0.331, 6.878, 12.052], [8.824, 4.387, 7.3], [5.608, 7.372, 12.285], [5.181, 7.188, 13.926], [7.292, 1.156, 8.124], [1.036, 5.388, 10.059], [5.41, 6.345, 5.988], [4.376, 6.71, 10.002], [6.736, 7.254, 5.679], [0.14, 10.153, 10.281], [0.376, 8.959, 7.729], [8.032, 5.595, 7.98], [9.531, 3.603, 8.54], [0.558, 3.048, 8.562], [3.46, 4.846, 8.56], [6.916, 9.828, 6.278], [3.84, 0.956, 12.243], [7.272, 2.939, 10.252], [0.179, 8.973, 6.131], [4.008, 6.889, 5.294], [3.392, 2.081, 8.582], [5.607, 4.732, 5.664], [1.248, 4.171, 11.124], [7.649, 8.38, 6.47], [3.836, 6.4, 8.438], [9.908, 4.815, 6.159], [5.872, 1.86, 6.015], [9.516, 0.05, 11.424], [5.21, 6.528, 7.587], [1.45, 7.947, 9.923], [9.629, 2.902, 12.898], [7.77, 8.082, 8.08], [5.7, 6.44, 10.969], [9.532, 7.02, 9.689], [9.162, 8.438, 5.832], [3.307, 0.58, 7.96], [8.114, 6.838, 8.999], [10.034, 2.867, 14.46], [10.414, 3.994, 12.033], [0.934, 4.253, 6.054], [4.405, 3.175, 10.45], [4.21, 3.451, 8.846], [7.176, 1.378, 9.732], [3.705, 9.398, 17.809], [1.027, 9.331, 9.191], [4.763, 1.81, 11.265], [0.987, 2.714, 5.432], [6.052, 4.941, 11.59], [1.383, 4.032, 7.583], [1.86, 5.415, 5.42], [4.829, 0.07, 7.708], [1.194, 2.913, 10.046], [8.276, 0.543, 10.496], [2.594, 0.757, 6.505], [7.766, 3.491, 6.5], [8.085, 3.448, 12.749], [0.278, 0.039, 5.625], [2.464, 6.873, 5.891], [5.779, 2.502, 12.415], [0.528, 1.597, 7.814], [0.422, 6.816, 10.48], [1.073, 1.298, 6.284], [4.884, 7.284, 20.057], [1.931, 2.056, 18.0], [6.184, 3.405, 18.024], [2.498, 8.781, 23.285], [1.028, 8.784, 21.892], [7.327, 4.143, 16.592], [8.998, 8.792, 21.684], [2.5, 1.779, 23.285], [6.33, 8.716, 19.556], [5.031, 10.283, 19.985], [7.807, 7.306, 19.718], [1.352, 0.032, 23.706], [4.177, 8.5, 13.978], [2.499, 5.277, 23.283], [10.416, 3.53, 22.169], [4.952, 3.455, 20.041], [7.753, 5.283, 23.269], [3.797, 7.03, 23.655], [5.162, 7.032, 22.179], [3.357, 2.043, 19.61], [3.796, 0.03, 23.66], [6.366, 5.394, 18.816], [7.635, 3.309, 19.547], [9.69, 1.667, 17.953], [8.999, 1.782, 21.687], [2.548, 6.622, 19.181], [1.031, 5.28, 21.886], [5.16, 0.031, 22.182], [4.214, 5.389, 19.424], [1.178, 4.747, 17.139], [4.356, 4.632, 17.495], [2.558, 3.977, 19.46], [3.745, 8.785, 21.699], [10.275, 3.838, 20.096], [10.381, 6.845, 20.1], [9.131, 8.337, 17.525], [2.699, 2.806, 15.137], [6.274, 8.783, 21.886], [5.163, 3.531, 22.179], [8.45, 1.429, 19.43], [10.163, 0.084, 20.005], [6.276, 1.78, 21.893], [9.38, 5.412, 18.167], [10.418, 7.032, 22.168], [2.982, 8.813, 19.501], [9.049, 7.035, 23.637], [6.606, 0.03, 23.704], [7.751, 8.783, 23.271], [9.002, 5.284, 21.684], [8.251, 5.236, 19.745], [1.352, 3.532, 23.706], [9.048, 0.034, 23.648], [3.748, 1.778, 21.698], [6.843, 1.38, 18.041], [9.487, 8.611, 19.466], [6.305, 8.82, 17.591], [7.754, 1.78, 23.275], [10.414, 0.034, 22.172], [3.796, 3.527, 23.655], [0.804, 0.458, 18.243], [5.309, 0.121, 17.316], [6.276, 5.283, 21.885], [6.607, 3.535, 23.7], [1.355, 7.029, 23.7], [7.836, 9.997, 19.657], [9.047, 3.533, 23.64], [0.871, 5.218, 19.16], [3.748, 5.278, 21.699], [2.763, 3.514, 16.936], [1.03, 1.783, 21.89], [6.608, 7.034, 23.699], [2.363, 0.273, 19.78], [6.514, 7.368, 14.812], [0.809, 10.301, 16.372], [4.408, 2.032, 17.834], [5.34, 0.427, 15.408], [9.483, 4.238, 16.232], [1.101, 1.146, 14.649], [2.286, 7.01, 13.188], [9.233, 6.282, 15.551], [7.522, 6.864, 16.771], [1.039, 8.831, 18.676], [4.241, 5.9, 14.087], [0.895, 8.023, 14.49], [9.389, 7.551, 13.546], [3.953, 3.8, 13.535], [2.464, 4.429, 12.109], [9.996, 1.397, 12.317], [0.552, 8.074, 16.502], [5.245, 10.222, 13.496]]}, "structure_after_r2SCAN": {"cell_angstrom": [10.5, 10.5, 29.0], "elements": "O O Si O Si O Si O O O O Si O Si O O Si O O O O O O Si O O O O Si O O O Si Si Si O O Si O O Si O Si O O Si Si O O Si O Si Si O Si Si O O O O O O O O O O O Si O O Si Si O O Hf Hf O O O Hf Hf O O O O Hf Hf O Hf O Hf Hf O O O O O O O Hf Hf O O O O O O O O O Hf Hf O O O Hf Hf O O Hf O Hf O O O O Hf O Hf Hf O Hf Hf O O O O O Hf O Hf O O O O O O O Sm Ca Ca O Sm O O O Ca Ca O O Sm Sm", "tags": "000011001110110101010000001100001000010110110011101011110100011001001010111221221112122122212111212211112111122112121222212221112221122212121221111111111111111111", "positions_angstrom": [[2.664, 7.051, 7.511], [5.564, 3.476, 7.982], [6.219, 0.589, 7.012], [2.446, 10.055, 8.922], [6.819, 3.648, 11.684], [5.832, 0.947, 10.346], [6.163, 3.412, 6.482], [1.375, 8.033, 5.478], [8.708, 9.724, 12.28], [7.0, 6.725, 10.142], [0.239, 6.931, 12.03], [8.824, 4.387, 7.3], [5.587, 7.528, 12.178], [5.0, 7.534, 13.746], [7.292, 1.156, 8.124], [1.022, 5.438, 10.003], [5.41, 6.345, 5.988], [4.339, 6.748, 9.984], [6.736, 7.254, 5.679], [0.149, 10.159, 10.324], [0.376, 8.959, 7.729], [8.032, 5.595, 7.98], [9.531, 3.603, 8.54], [0.558, 3.048, 8.562], [3.46, 4.846, 8.56], [6.916, 9.828, 6.278], [3.858, 0.957, 12.143], [7.178, 3.145, 10.183], [0.179, 8.973, 6.131], [4.008, 6.889, 5.294], [3.392, 2.081, 8.582], [5.607, 4.732, 5.664], [1.259, 4.224, 11.063], [7.649, 8.38, 6.47], [3.836, 6.4, 8.438], [9.908, 4.815, 6.159], [5.872, 1.86, 6.015], [9.504, 0.241, 11.368], [5.21, 6.528, 7.587], [1.432, 7.973, 9.939], [9.627, 3.026, 12.845], [7.77, 8.082, 8.08], [5.652, 6.5, 10.952], [9.504, 7.053, 9.675], [9.162, 8.438, 5.832], [3.307, 0.58, 7.96], [8.092, 6.833, 8.994], [10.013, 3.094, 14.398], [10.394, 4.073, 11.922], [0.934, 4.253, 6.054], [4.42, 3.212, 10.438], [4.21, 3.451, 8.846], [7.215, 1.566, 9.688], [3.342, 10.018, 17.581], [1.018, 9.353, 9.199], [4.788, 1.848, 11.24], [0.987, 2.714, 5.432], [5.95, 5.032, 11.689], [1.383, 4.032, 7.583], [1.86, 5.415, 5.42], [4.829, 0.07, 7.708], [1.214, 2.935, 10.026], [8.519, 0.996, 10.348], [2.594, 0.757, 6.505], [7.766, 3.491, 6.5], [8.076, 3.546, 12.677], [0.278, 0.039, 5.625], [2.464, 6.873, 5.891], [5.784, 2.564, 12.402], [0.528, 1.597, 7.814], [0.389, 6.84, 10.461], [1.073, 1.298, 6.284], [4.547, 7.916, 19.828], [1.581, 2.697, 17.774], [5.853, 4.014, 17.831], [2.148, 9.423, 23.058], [0.677, 9.426, 21.664], [6.996, 4.691, 16.372], [8.648, 9.434, 21.457], [2.149, 2.421, 23.057], [6.021, 9.344, 19.358], [4.701, 10.912, 19.743], [7.49, 7.928, 19.455], [1.002, 0.674, 23.478], [3.971, 8.807, 13.649], [2.148, 5.919, 23.055], [10.065, 4.172, 21.942], [4.622, 4.093, 19.818], [7.402, 5.925, 23.042], [3.446, 7.672, 23.427], [4.811, 7.674, 21.952], [3.007, 2.679, 19.395], [3.445, 0.672, 23.433], [6.062, 6.013, 18.585], [7.322, 3.935, 19.331], [9.367, 2.313, 17.698], [8.648, 2.424, 21.46], [2.218, 7.246, 18.896], [0.68, 5.922, 21.659], [4.809, 0.673, 21.954], [3.896, 6.022, 19.192], [0.916, 5.398, 16.908], [4.051, 5.247, 17.284], [2.232, 4.614, 19.246], [3.394, 9.427, 21.472], [9.936, 4.478, 19.869], [10.037, 7.456, 19.871], [8.86, 8.942, 17.311], [2.572, 3.294, 14.978], [5.924, 9.425, 21.658], [4.812, 4.173, 21.951], [8.138, 2.062, 19.192], [9.832, 0.745, 19.771], [5.926, 2.422, 21.665], [9.069, 6.022, 17.934], [10.067, 7.674, 21.94], [2.657, 9.441, 19.286], [8.699, 7.677, 23.41], [6.256, 0.672, 23.476], [7.401, 9.425, 23.043], [8.652, 5.926, 21.457], [7.949, 5.858, 19.526], [1.001, 4.174, 23.478], [8.697, 0.676, 23.42], [3.398, 2.42, 21.471], [6.513, 2.002, 17.845], [9.178, 9.25, 19.24], [5.966, 9.448, 17.405], [7.403, 2.422, 23.048], [10.063, 0.676, 21.945], [3.446, 4.169, 23.427], [0.489, 1.071, 17.999], [4.97, 0.73, 17.155], [5.926, 5.925, 21.657], [6.257, 4.177, 23.473], [1.004, 7.671, 23.473], [7.525, 10.623, 19.416], [8.696, 4.175, 23.413], [0.56, 5.841, 18.934], [3.398, 5.92, 21.471], [2.487, 4.107, 16.707], [0.68, 2.425, 21.662], [6.258, 7.676, 23.471], [2.038, 0.911, 19.55], [6.264, 8.052, 14.61], [0.596, 10.799, 16.203], [4.069, 2.658, 17.627], [5.05, 0.928, 15.248], [9.218, 4.615, 16.047], [1.196, 1.427, 14.452], [2.147, 7.45, 13.096], [9.026, 6.779, 15.348], [7.254, 7.403, 16.64], [0.711, 9.459, 18.538], [4.127, 6.232, 14.027], [0.716, 8.564, 14.262], [9.255, 7.868, 13.355], [4.011, 4.088, 13.444], [2.489, 4.48, 12.005], [10.061, 1.49, 12.359], [0.344, 8.437, 16.34], [5.468, 10.388, 13.464]]}, "notes_on_the_results": {"known_limit": "Where our DFT code holds a lanthanide's 4f shell in the core, it uses pslibrary's PAW files with an added f projector. That projector was set by agreement with VASP, so a repeat in VASP isn't wholly independent. "}, "run_times": ["melt and quench of 2 cells with the learned potential PET-MAD, 64 runs (162 atoms): 2,143 to 5,808 s each on 4 vCPUs (AMD EPYC, Intel Xeon).", "r²SCAN relaxation in our DFT code, 128 runs (162 atoms): 126 to 911 s each on 16 vCPUs (AMD EPYC, Intel Xeon).", "HSE06 single point in our DFT code, 4 runs (162 atoms): 661 to 1,191 s each on 16 vCPUs (AMD EPYC, Intel Xeon)."]}